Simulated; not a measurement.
{"series": "X• + NH₃ → X–NH₂ + H (X is the site's own atom), at the dangling bond that H106 leaves in a stack of SiO₂ on relaxed Si₀.₇₅Ge₀.₂₅(001), and in stacks of the same bonding, by the channel's share of Ge", "what_changes": "the channel's share of Ge", "about": "These values are gathered from the members' own records, and the series may have further members that aren't given here. A pair of members is compared in the methods that have both. The methods disagree on it if two put it in opposite orders, each by more than any stated margin, and it's otherwise too close to tell if one is within that margin. Signs are counted likewise. A percentage is null where the mean size is within the margin. Agreement between methods doesn't show that they're right.", "quantities": [{"quantity": "the reverse barrier, in eV", "methods_and_checks": [{"for": ["25%: a dangling bond on Ge, backed by two Si and one Ge, with Si₀.₇₅Ge₀.₂₅"], "about": "Plane-wave PAW DFT, with waves that fade out about a cutoff of 510 eV and end at 561, the one k-point (¼, ¼, ¼) and 0.01 eV of Gaussian smearing. A learned potential proposed each route, and r²SCAN and HSE06 each relaxed its ends and its elastic band, unless a member's note says otherwise. The other hybrids are single points on HSE06's path, and the other functionals on r²SCAN's. Each member has its own lowest route, so the partner atoms can differ, as well as what the series changes. A route has a start and an end. Each is this route's own local minimum, with the reactants or the products side by side, and their lowest form can lie well under it. A site alone was relaxed once from the clean stack's structure, with no search for lower forms. Against 10 measured activation energies of H₂'s reaction with dangling bonds and of the H's loss, with zero-point terms, HSE06 was 0.35 eV off on average (16% of their size). That missed our marks, but beat predicting no change between like cases. The others' mean misses were: HISS 0.36 eV (17%), r²SCAN 0.39 eV (18%). At the Si and Ge of a channel, its barriers counted from H₂ in the gas were on average 0.33 eV too low (21%), and its energies to free an H atom 0.48 eV too high (18%). Some of the measured barriers count from H₂ dissolved in the oxide, which could move that first error by 0.1 eV (6%) either way. Those are all in Si, SiGe, SiC or SiO₂, and no other material's, passivant's or step's energy was checked. On SiO₂ on relaxed Si₀.₇₅Ge₀.₂₅(001): The alloy's order has two planes of pure Si and two of half Ge in turn, which a trend with depth will follow."}, {"for": ["50%: a dangling bond on Ge, backed by two Si and one Ge, with Si₀.₅Ge₀.₅"], "about": "Plane-wave PAW DFT, with waves that fade out about a cutoff of 510 eV and end at 561, the one k-point (¼, ¼, ¼) and 0.01 eV of Gaussian smearing. A learned potential proposed each route, and r²SCAN and HSE06 each relaxed its ends and its elastic band, unless a member's note says otherwise. The other hybrids are single points on HSE06's path, and the other functionals on r²SCAN's. Each member has its own lowest route, so the partner atoms can differ, as well as what the series changes. A route has a start and an end. Each is this route's own local minimum, with the reactants or the products side by side, and their lowest form can lie well under it. A site alone was relaxed once from the clean stack's structure, with no search for lower forms. Against 10 measured activation energies of H₂'s reaction with dangling bonds and of the H's loss, with zero-point terms, HSE06 was 0.35 eV off on average (16% of their size). That missed our marks, but beat predicting no change between like cases. The others' mean misses were: HISS 0.36 eV (17%), r²SCAN 0.39 eV (18%). At the Si and Ge of a channel, its barriers counted from H₂ in the gas were on average 0.33 eV too low (21%), and its energies to free an H atom 0.48 eV too high (18%). Some of the measured barriers count from H₂ dissolved in the oxide, which could move that first error by 0.1 eV (6%) either way. Those are all in Si, SiGe, SiC or SiO₂, and no other material's, passivant's or step's energy was checked."}], "members": [{"member": "25%: a dangling bond on Ge, backed by two Si and one Ge, with Si₀.₇₅Ge₀.₂₅", "note": "In HSE06 and r²SCAN the step between the relaxed ends differs from its name, as Ge102–N213 is bonded at both ends. In HSE06 and r²SCAN the H that is given off ends bonded to Si90, and not as a free atom.", "HSE06": 0.05, "HISS": 0.12, "LC-ωPBE": 0.14, "r²SCAN": 0.04, "r²SCAN+rVV10": 0.04, "RPBE": 0.0}, {"member": "50%: a dangling bond on Ge, backed by two Si and one Ge, with Si₀.₅Ge₀.₅", "note": "In HSE06 and r²SCAN the step between the relaxed ends differs from its name, as Ge102–N213 is bonded at both ends. In HSE06 and r²SCAN the H that is given off ends bonded to Si90, and not as a free atom.", "HSE06": 0.1, "HISS": 0.18, "LC-ωPBE": 0.22, "r²SCAN": 0.09, "r²SCAN+rVV10": 0.09, "RPBE": 0.03}], "agreement": {"margin": 0.05, "all methods": {"on_each_member's_sign": {"agree": 0, "disagree": 0, "too_close_to_tell": 2}, "on_each_pair's_order": {"agree": 0, "disagree": 0, "too_close_to_tell": 1}}, "HISS against HSE06": {"on_each_member's_sign": {"agree": 1, "disagree": 0, "too_close_to_tell": 1}, "on_each_pair's_order": {"agree": 0, "disagree": 0, "too_close_to_tell": 1}, "mean_difference": 0.075, "mean_absolute_difference_as_percent_of_the_mean_size": 100.0, "mean_absolute_difference_in_changes_between_members_as_percent_of_their_mean_size": null}, "LC-ωPBE against HSE06": {"on_each_member's_sign": {"agree": 1, "disagree": 0, "too_close_to_tell": 1}, "on_each_pair's_order": {"agree": 0, "disagree": 0, "too_close_to_tell": 1}, "mean_difference": 0.105, "mean_absolute_difference_as_percent_of_the_mean_size": 140.0, "mean_absolute_difference_in_changes_between_members_as_percent_of_their_mean_size": null}, "r²SCAN against HSE06": {"on_each_member's_sign": {"agree": 1, "disagree": 0, "too_close_to_tell": 1}, "on_each_pair's_order": {"agree": 0, "disagree": 0, "too_close_to_tell": 1}, "mean_difference": -0.01, "mean_absolute_difference_as_percent_of_the_mean_size": 13.3, "mean_absolute_difference_in_changes_between_members_as_percent_of_their_mean_size": null}, "r²SCAN+rVV10 against HSE06": {"on_each_member's_sign": {"agree": 1, "disagree": 0, "too_close_to_tell": 1}, "on_each_pair's_order": {"agree": 0, "disagree": 0, "too_close_to_tell": 1}, "mean_difference": -0.01, "mean_absolute_difference_as_percent_of_the_mean_size": 13.3, "mean_absolute_difference_in_changes_between_members_as_percent_of_their_mean_size": null}, "RPBE against HSE06": {"on_each_member's_sign": {"agree": 0, "disagree": 0, "too_close_to_tell": 2}, "on_each_pair's_order": {"agree": 0, "disagree": 0, "too_close_to_tell": 1}, "mean_difference": -0.06, "mean_absolute_difference_as_percent_of_the_mean_size": 80.0, "mean_absolute_difference_in_changes_between_members_as_percent_of_their_mean_size": null}}}, {"quantity": "the top's height over the separated reactants, with the site neutral, any molecule in the gas and any carrier at the band edge of the material that each member names, in eV", "methods_and_checks": [{"for": ["25%: a dangling bond on Ge, backed by two Si and one Ge, with Si₀.₇₅Ge₀.₂₅"], "about": "Plane-wave PAW DFT, with waves that fade out about a cutoff of 510 eV and end at 561, the one k-point (¼, ¼, ¼) and 0.01 eV of Gaussian smearing. A learned potential proposed each route, and r²SCAN and HSE06 each relaxed its ends and its elastic band, unless a member's note says otherwise. The other hybrids are single points on HSE06's path, and the other functionals on r²SCAN's. Each member has its own lowest route, so the partner atoms can differ, as well as what the series changes. A route has a start and an end. Each is this route's own local minimum, with the reactants or the products side by side, and their lowest form can lie well under it. A site alone was relaxed once from the clean stack's structure, with no search for lower forms. Against 10 measured activation energies of H₂'s reaction with dangling bonds and of the H's loss, with zero-point terms, HSE06 was 0.35 eV off on average (16% of their size). That missed our marks, but beat predicting no change between like cases. The others' mean misses were: HISS 0.36 eV (17%), r²SCAN 0.39 eV (18%). At the Si and Ge of a channel, its barriers counted from H₂ in the gas were on average 0.33 eV too low (21%), and its energies to free an H atom 0.48 eV too high (18%). Some of the measured barriers count from H₂ dissolved in the oxide, which could move that first error by 0.1 eV (6%) either way. Those are all in Si, SiGe, SiC or SiO₂, and no other material's, passivant's or step's energy was checked. On SiO₂ on relaxed Si₀.₇₅Ge₀.₂₅(001): The alloy's order has two planes of pure Si and two of half Ge in turn, which a trend with depth will follow."}, {"for": ["50%: a dangling bond on Ge, backed by two Si and one Ge, with Si₀.₅Ge₀.₅"], "about": "Plane-wave PAW DFT, with waves that fade out about a cutoff of 510 eV and end at 561, the one k-point (¼, ¼, ¼) and 0.01 eV of Gaussian smearing. A learned potential proposed each route, and r²SCAN and HSE06 each relaxed its ends and its elastic band, unless a member's note says otherwise. The other hybrids are single points on HSE06's path, and the other functionals on r²SCAN's. Each member has its own lowest route, so the partner atoms can differ, as well as what the series changes. A route has a start and an end. Each is this route's own local minimum, with the reactants or the products side by side, and their lowest form can lie well under it. A site alone was relaxed once from the clean stack's structure, with no search for lower forms. Against 10 measured activation energies of H₂'s reaction with dangling bonds and of the H's loss, with zero-point terms, HSE06 was 0.35 eV off on average (16% of their size). That missed our marks, but beat predicting no change between like cases. The others' mean misses were: HISS 0.36 eV (17%), r²SCAN 0.39 eV (18%). At the Si and Ge of a channel, its barriers counted from H₂ in the gas were on average 0.33 eV too low (21%), and its energies to free an H atom 0.48 eV too high (18%). Some of the measured barriers count from H₂ dissolved in the oxide, which could move that first error by 0.1 eV (6%) either way. Those are all in Si, SiGe, SiC or SiO₂, and no other material's, passivant's or step's energy was checked."}], "members": [{"member": "25%: a dangling bond on Ge, backed by two Si and one Ge, with Si₀.₇₅Ge₀.₂₅", "note": "In HSE06 and r²SCAN the step between the relaxed ends differs from its name, as Ge102–N213 is bonded at both ends. In HSE06 and r²SCAN the H that is given off ends bonded to Si90, and not as a free atom.", "HSE06": 1.28, "HISS": 1.36, "LC-ωPBE": 1.42, "r²SCAN": 0.98, "r²SCAN+rVV10": 0.72, "RPBE": 1.66}, {"member": "50%: a dangling bond on Ge, backed by two Si and one Ge, with Si₀.₅Ge₀.₅", "note": "In HSE06 and r²SCAN the step between the relaxed ends differs from its name, as Ge102–N213 is bonded at both ends. In HSE06 and r²SCAN the H that is given off ends bonded to Si90, and not as a free atom.", "HSE06": 1.15, "HISS": 1.24, "LC-ωPBE": 1.3, "r²SCAN": 0.84, "r²SCAN+rVV10": 0.59, "RPBE": 1.47}], "agreement": {"margin": 0.05, "all methods": {"on_each_member's_sign": {"agree": 2, "disagree": 0}, "on_each_pair's_order": {"agree": 1, "disagree": 0}}, "HISS against HSE06": {"on_each_member's_sign": {"agree": 2, "disagree": 0}, "on_each_pair's_order": {"agree": 1, "disagree": 0}, "mean_difference": 0.085, "mean_absolute_difference_as_percent_of_the_mean_size": 7.0, "mean_absolute_difference_in_changes_between_members_as_percent_of_their_mean_size": 7.7}, "LC-ωPBE against HSE06": {"on_each_member's_sign": {"agree": 2, "disagree": 0}, "on_each_pair's_order": {"agree": 1, "disagree": 0}, "mean_difference": 0.145, "mean_absolute_difference_as_percent_of_the_mean_size": 11.9, "mean_absolute_difference_in_changes_between_members_as_percent_of_their_mean_size": 7.7}, "r²SCAN against HSE06": {"on_each_member's_sign": {"agree": 2, "disagree": 0}, "on_each_pair's_order": {"agree": 1, "disagree": 0}, "mean_difference": -0.305, "mean_absolute_difference_as_percent_of_the_mean_size": 25.1, "mean_absolute_difference_in_changes_between_members_as_percent_of_their_mean_size": 7.7}, "r²SCAN+rVV10 against HSE06": {"on_each_member's_sign": {"agree": 2, "disagree": 0}, "on_each_pair's_order": {"agree": 1, "disagree": 0}, "mean_difference": -0.56, "mean_absolute_difference_as_percent_of_the_mean_size": 46.1, "mean_absolute_difference_in_changes_between_members_as_percent_of_their_mean_size": 0.0}, "RPBE against HSE06": {"on_each_member's_sign": {"agree": 2, "disagree": 0}, "on_each_pair's_order": {"agree": 1, "disagree": 0}, "mean_difference": 0.35, "mean_absolute_difference_as_percent_of_the_mean_size": 28.8, "mean_absolute_difference_in_changes_between_members_as_percent_of_their_mean_size": 46.2}}}]}